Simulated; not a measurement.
{"formula": "BaTeSe3", "space_group": "Pnma", "property": "large polarons", "method": {"name": "r²SCAN+rVV10, by Fröhlich's model and Feynman's solution of it, from the band masses, the Born charges and the vibrations at Γ, with the response to a field in r²SCAN", "program": "dft", "known_error": "In our tests on six simple semiconductors and halides, the electrons' coupling lay within 20% of the value that follows from measurements in five (listed by Devreese, arXiv:cond-mat/0004497) and was half of it in CuCl (whose measured phonon we took from memory), and holes, edges of d or f bands and compounds of Pb, Bi or Po weren't tested."}, "notes": ["Spin–orbit coupling is left out. Where an edge is made of the levels of Te or Se, other than s levels, it can change that carrier's mass severalfold, and the other values change with the mass.", "Masses are in electron masses, at the polar phonons' energy from each band edge, and α is the Fröhlich coupling. The model leaves out short-range forces, which can trap a carrier whatever its α.", "Here k is in the reciprocal vectors of the cell that is given.", "The remaining notes are on the crystal's structure and ground state.", "The gap in r²SCAN+rVV10 is typically 20 to 30% too narrow, by our tests."], "caution": "Some of these results are doubtful; see the notes after them.", "structure": {"cell": {"a": 7.561, "b": 7.218, "c": 11.449}, "sites": [["Ba", "4c", 0.2459, 0.25, 0.0868], ["Te", "4c", 0.4714, 0.25, 0.7547], ["Se", "4c", 0.1372, 0.25, 0.5533], ["Se", "8d", 0.1304, 0.5168, 0.8441]], "relaxed_in": "r²SCAN+rVV10", "starting_structure": "a calculated one from the Alexandria database"}, "values": {"electron_frohlich_coupling": null, "electron_polaron_binding_meV": null, "electron_polaron_mass_m_e": null, "hole_frohlich_coupling": null, "hole_polaron_binding_meV": null, "hole_polaron_mass_m_e": null, "mean_longitudinal_polar_phonon_meV": null}, "ground_state": {"method": "r²SCAN+rVV10", "program": "dft", "energy_above_hull_meV_per_atom": 0, "magnetic_order": "none"}, "notes_on_the_results": {"notes": ["A polar vibration is so soft that the coupling depends on small errors in the forces. The lowest polar one lies at 14 cm⁻¹, and its kinetic energy is 82% Se and 17% Ba. Adding (2.5 meV)² to the square of each vibration's energy changes the coupling by more than our limit of 8%.", "ε∞ is 8.04 and ε₀ is too large to be sure of, and 1/ε∞ − 1/ε₀, as a mean over directions, is 0.0745. The longitudinal polar modes that screen most lie between 2 and 29 meV. One mean stands for them only roughly. Of all this, only ε∞ counts as a value.", "Electrons, at Γ: the conductivity mass is 0.63, and α uses ⟨√m⟩² = 0.67. Summed over the polar modes, α is 2.39, and with a mean phonon of 11 meV the length √(ħ/2mω) is 23.3 Å. The polaron is bound by 26.1 meV, and its mass is 1.1. With the band's anisotropy, the coupling is taken to add to the polaron's mass as α = 2.64 would in a round band. None of these numbers for the electrons counts as a value, since they rest on that soft vibration.", "Holes, at a point near k = (0.41, 0.33, 0): the conductivity mass is 0.80, and α uses ⟨√m⟩² = 1.1. Summed over the polar modes, α is 3.14, and with a mean phonon of 11 meV the length √(ħ/2mω) is 17.8 Å. The polaron is bound by 35.0 meV, and its mass is 1.8. With the band's anisotropy, the coupling is taken to add to the polaron's mass as α = 3.63 would in a round band. By direction and band, the masses run from about 0.53 to 8.7 or more, so one mass stands for them only roughly. None of these numbers for the holes counts as a value, since they rest on that soft vibration, and since in r²SCAN+rVV10 another valley at a point near k = (0.08, 0.46, 0), or a flat stretch of the band, lies within 0.05 eV of their edge, and the model leaves that out.", "The lowest vibration at Γ, at 14 cm⁻¹, is too near zero to tell whether the crystal would distort.", "With so narrow a calculated gap, ε∞ and a light band's mass can be far off, and the polarons' values with them."]}, "run_times": {"this_property": ["r²SCAN+rVV10 finite-difference Γ-point phonons with their ground state (20 atoms, 24 k-points): 2.1 min on 16 vCPUs (AMD EPYC).", "r²SCAN DFPT permittivity and Born charges with their ground state (20 atoms, 24 k-points, 120-point k-mesh for the density and further k-points of its own for the field's response): 3.7 min on 16 vCPUs (AMD EPYC).", "r²SCAN+rVV10 single point with band energies, 4 runs (20 atoms, 18 k-points): from 10 s (bands at 12 k-points) to 66 s (bands at 197 k-points) on 16 vCPUs, summing to 1.9 min.", "r²SCAN+rVV10 single point with band energies, 2 runs (20 atoms, 18 k-points): 12 s (bands at 1 k-point) and 16 s (bands at 6 k-points) on 4 vCPUs (AMD EPYC).", "Together these used 2.1 vCPU-hours."]}}